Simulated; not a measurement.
{"formula": "Ba6NiAg3", "space_group": "P2_1/c", "property": "plasma frequency and Fermi velocity", "method": {"name": "r²SCAN", "program": "The DFT code and BoltzTraP2 26.3.1", "known_error": "In our tests on 28 metals, its plasma frequencies missed the measured ones by 13% in the median and were mostly too high, most of all in the magnets Fe and FeSn, at 1.7 and 2.6 times the measured."}, "notes": ["BoltzTraP2 interpolated the bands from 3875 irreducible k-points. The sums over the Fermi surface are at 300 K, without spin–orbit coupling. The plasma frequency is Drude's, unscreened. All electrons are taken to have one mean free path λ, which isn't calculated. Correlations that make electrons heavier are left out."], "values": {"plasma_frequency_eV": 1.74, "rms_fermi_velocity_1e5_m_per_s": 2.62, "resistivity_times_mean_free_path_1e-16_ohm_m2": 45.8, "lowest_plasma_frequency_eV": 1.46, "highest_plasma_frequency_eV": 1.97, "resistivity_times_mean_free_path_along_best_axis_1e-16_ohm_m2": 37.8, "resistivity_times_mean_free_path_along_worst_axis_1e-16_ohm_m2": 58.8}, "structure": {"cell": {"a": 8.016, "b": 8.826, "c": 14.12, "beta": 123.09}, "sites": [["Ba", "4e", 0.0946, 0.043, 0.2402], ["Ba", "4e", 0.2344, 0.6909, 0.0713], ["Ba", "4e", 0.3771, 0.1695, 0.0646], ["Ni", "2a", 0, 0, 0], ["Ag", "2d", 0.5, 0, 0.5], ["Ag", "4e", 0.3047, 0.1111, 0.7547]], "relaxed_in": "r²SCAN", "starting_structure": "a calculated one from the Alexandria database"}, "ground_state": {"method": "r²SCAN", "program": "dft", "energy_above_hull_meV_per_atom": 65, "magnetic_order": "none"}, "notes_on_the_results": {"notes": ["The plasma frequency is 1.97 eV along b, 1.74 at 16° from a and 1.46 at 16° from the normal to the ab plane, with a root mean square of 1.74. On their own k-mesh, these sums have 0.71 states per eV and atom at the Fermi level.", "The resistivity times λ is 37.8 × 10⁻¹⁶ Ω m² along b, 45.4 at 18° from a and 58.8 at 18° from the normal to the ab plane, with a harmonic mean of 45.8."]}, "run_times": {"this_property": ["r²SCAN single point with band energies, 16 runs (20 atoms, 60 k-points): from 32 s (bands at 33 k-points) to 5.7 min (bands at 775 k-points) on 16 vCPUs, summing to 45 min.", "BoltzTraP2, band interpolation and Boltzmann transport, 5 runs (20 atoms): from 2 s (10 bands, 33 irreducible k-points) to 8 s (12 bands, 1,416 irreducible k-points) on 4 vCPUs (AMD EPYC), summing to 17 s.", "BoltzTraP2, band interpolation and Boltzmann transport (20 atoms, 12 bands, 3,875 irreducible k-points): 37 s on 32 vCPUs (Intel Xeon).", "Together these used 12 vCPU-hours."]}}